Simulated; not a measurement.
{"material": "VPt₂ on Si(111)", "family": "metallic compounds on silicon and germanium", "design": {"semiconductor": "Si", "face": "(111)", "contact": "VPt2"}, "name": "VPt₂ on Si(111)", "semiconductor": "Si", "semiconductor_face": "(111)", "contact": "VPt2", "contact_structure": "relaxed from COD 1538092", "contact_space_group": "Immm", "spin": "none, so any magnetic order is left out", "terminating_element": null, "segregated_element": null, "method": "Periodic cells of alternating semiconductor and contact, each with two interfaces and its own orientation of the contact, which takes the strain. The learned potential PET-MAD chose each cell's endings and arrangement. Our DFT code then relaxed all but the semiconductor's middle in r²SCAN (PAW, 480 eV). A barrier joins r²SCAN's Fermi level to the bulk's HSE06 band edges through the electrostatic potential in that middle, with spin–orbit coupling in the valence edge. It and the interface energy are means of the cell's two interfaces. The interface energy is against the bulk semiconductor and the strained contact, whose strain energy is the learned potential's, at the chemical potentials given, which are in the middle of any range that is left free, and against the pure element for any added atoms. That with no reservoir has each cell at the potentials that favour it least, of those that the two crystals allow. A relaxation has settled once its forces are under 0.12 eV/Å and the next step promises under 0.03 eV, or once they are under 0.35 eV/Å and two steps have gained under 0.03 eV.", "check_against_measurements": {"summary": "This method failed its comparison with measurements on such contacts. Against published barriers of 12 compound contacts on Si and Ge, half of them sputtered nitrides and most with one reading, it was 0.30 eV off (root mean square). The difference between two contacts was 0.36 eV off, which is worse than the 0.26 eV of predicting none, and had the right sign in only 7 of 18 pairs that differ by 0.2 eV or more. Three of the nitrides, including the worst miss, had an amorphous layer at the interface, which the calculation lacks, but it fails without them too. SiGe and interface energies are unchecked. So these values are this method's, and aren't known to be a real contact's.", "properties": {}}, "notes": ["every interface is clean and at 0 K; the search lets the outer 3 to 4 Å of each crystal mix, which for a reactive metal can take up most or all of the contact, as that may be only 11 Å thick", "the search is short and can miss the lowest arrangement, and the barriers have no image lowering or band bending", "the k-mesh is shifted to leave out the zone's centre, so states at a band's very edge aren't sampled; a negative barrier means that the Fermi level lies in the band, and its size is rough", "VASP supplied the band edges' small steps from the k-mesh to the true extrema, and the spin–orbit shift"], "caution": "Some of these results are doubtful; see the notes after them.", "electron_barrier_eV": 0.75, "hole_barrier_eV": 0.37, "hse06_band_gap_eV": 1.12, "interface_energy_J_per_m2": -0.51, "interface_energy_with_no_reservoir_J_per_m2": 0.21, "values_are": "means over the cells", "cells_without_a_result": 0, "barrier_standard_error_eV": 0.08, "barrier_standard_error_is": "from the 0.14 eV by which such a contact's cells usually scatter", "chemical_potentials_against_the_elements_eV": {"Si": 0.0, "V": -0.9, "Pt": -0.45}, "cells": [{"contact_face": "(001)", "contact_strains_percent": [1.4, -2.1], "area_angstrom2": 102.5, "formula": "Pt82Si119V30", "electron_barrier_eV": 0.65, "hole_barrier_eV": 0.47, "interface_energy_J_per_m2": -0.43, "rough_electron_barriers_at_the_semiconductors_upper_and_lower_faces_from_the_field_in_its_middle_eV": [0.58, 0.72], "depth_of_the_deepest_atom_whose_bonding_differs_from_the_bulks_angstrom": 3.9, "k_mesh": [4, 2, 1], "largest_force_eV_per_angstrom": 0.051, "relaxation_settled": true, "thickest_mixed_layer_angstrom": 3.7, "contact_atoms": 112, "contact_atoms_over_3.6_angstrom_from_the_semiconductors": 52, "structure_from_the_learned_potential": {"lattice_angstrom": [[7.693, 0.0, 0.0], [0.0, 13.324, 0.0], [-0.599, 3.059, 38.729]], "species": ["V", "V", "V", "V", "V", "V", "V", "V", "V", "V", "Pt", "Pt", "Pt", "Pt", "Pt", "Pt", "Pt", "Pt", "Si", "Pt", "Pt", "Pt", "Si", "Si", "Pt", "Si", "Si", "Si", "Si", "Pt", "Pt", "Si", "Pt", "Pt", "Pt", "Pt", "Pt", "Pt", "Pt", "Pt", "Si", "Si", "Si", "Si", "Si", "Si", "Si", "Si", "Si", "Si", "Si", "Si", "Si", "Si", "Si", "Si", "Si", "Si", "Si", "Si", "Si", "Si", "Si", "Si", "Si", "Si", "Si", "Si", "Si", "Si", "Si", "Si", "Si", "Si", "Si", "Si", "Si", "Si", "Si", "Si", "Si", "Si", "Si", "Si", "Si", "Si", "Si", "Si", "Si", "Si", "Si", "Si", "Si", "Si", "Si", "Si", "Si", "Si", "Si", "Si", "Si", "Si", "Si", "Si", "Si", "Si", "Si", "Si", "Si", "Si", "Si", "Si", "Si", "Si", "Si", "Si", "Si", "Si", "Si", "Si", "Si", "Si", "Si", "Si", "Si", "Si", "Si", "Si", "Si", "Si", "Si", "Si", "Si", "Si", "Si", "Si", "Pt", "Si", "Si", "Si", "Si", "Si", "Si", "Si", "Si", "Pt", "Pt", "Pt", "Pt", "Pt", "Pt", "Pt", "Pt", "Pt", "Si", "Si", "Si", "Si", "Pt", "Si", "Si", "Pt", "Si", "Pt", "Pt", "Pt", "Pt", "Pt", "Pt", "Pt", "Pt", "V", "V", "V", "V", "V", "V", "V", "V", "V", "V", "Pt", "Pt", "Pt", "Pt", "Pt", "Pt", "Pt", "Pt", "Pt", "Pt", "Pt", "Pt", "Pt", "Pt", "Pt", "Pt", "Pt", "Pt", "Pt", "Pt", "V", "V", "V", "V", "V", "V", "V", "V", "V", "V", "Pt", "Pt", "Pt", "Pt", "Pt", "Pt", "Pt", "Pt", "Pt", "Pt", "Pt", "Pt", "Pt", "Pt", "Pt", "Pt", "Pt", "Pt", "Pt", "Pt"], "cartesian_positions_angstrom": [[3.463, 6.698, -14.77], [7.238, 4.07, -14.828], [7.284, 1.37, -14.732], [7.249, 12.008, -14.7], [3.404, 9.367, -14.75], [7.255, 6.754, -14.783], [7.236, 9.343, -14.663], [3.425, 1.378, -14.574], [3.484, 4.021, -14.7], [3.404, 12.033, -14.546], [5.489, 2.718, -13.328], [1.43, 7.785, -13.205], [1.304, 3.056, -13.251], [5.415, 10.708, -13.203], [5.243, 8.055, -13.224], [5.449, 13.381, -13.186], [1.454, 10.601, -13.296], [1.156, 13.418, -13.077], [0.562, 5.417, -12.793], [5.688, 5.412, -13.088], [2.954, 5.442, -12.576], [3.307, 1.561, -11.864], [3.478, 9.583, -12.065], [7.33, 11.376, -11.846], [3.307, 11.992, -11.763], [4.251, 3.688, -11.556], [0.678, 7.825, -10.949], [5.565, 6.949, -11.116], [0.874, 1.843, -11.212], [6.407, 9.26, -10.818], [6.981, 0.13, -10.793], [4.654, 0.111, -10.556], [-0.239, 5.703, -10.453], [6.494, 3.074, -10.655], [1.912, 3.826, -10.539], [3.246, 7.533, -10.74], [1.371, 10.111, -10.596], [4.587, 5.104, -9.701], [1.933, 0.092, -9.806], [3.953, 10.065, -9.673], [5.992, 9.842, -8.488], [5.872, 3.389, -8.381], [7.577, -0.014, -8.432], [7.666, 6.6, -8.214], [1.916, 3.429, -8.249], [3.787, 6.924, -8.354], [3.862, 0.047, -8.2], [1.87, 10.022, -8.264], [1.863, 1.197, -7.533], [7.66, 11.165, -7.472], [3.899, 11.147, -7.493], [5.773, 1.21, -7.468], [3.821, 4.496, -7.465], [1.832, 7.812, -7.443], [7.703, 4.442, -7.398], [5.787, 7.774, -7.437], [5.77, 7.773, -5.104], [1.923, 7.773, -5.104], [0.0, 11.104, -5.104], [5.77, 1.11, -5.104], [3.846, 11.104, -5.104], [1.923, 1.11, -5.104], [0.0, 4.442, -5.104], [3.846, 4.442, -5.104], [0.0, 8.883, -4.318], [3.846, 8.883, -4.318], [1.923, 12.214, -4.318], [0.0, 2.221, -4.318], [5.77, 12.214, -4.318], [3.846, 2.221, -4.318], [1.923, 5.552, -4.318], [5.77, 5.552, -4.318], [0.0, 8.883, -1.963], [3.846, 8.883, -1.963], [1.923, 12.214, -1.963], [0.0, 2.221, -1.963], [5.77, 12.214, -1.963], [3.846, 2.221, -1.963], [1.923, 5.552, -1.963], [5.77, 5.552, -1.963], [1.923, 9.993, -1.178], [5.77, 9.993, -1.178], [3.846, 13.324, -1.178], [1.923, 3.331, -1.178], [0.0, 0.0, -1.178], [5.77, 3.331, -1.178], [3.846, 6.662, -1.178], [0.0, 6.662, -1.178], [1.923, 9.993, 1.178], [5.77, 9.993, 1.178], [3.846, 13.324, 1.178], [1.923, 3.331, 1.178], [7.693, 13.324, 1.178], [5.77, 3.331, 1.178], [3.846, 6.662, 1.178], [7.693, 6.662, 1.178], [3.846, 11.104, 1.963], [0.0, 11.104, 1.963], [5.77, 1.11, 1.963], [3.846, 4.442, 1.963], [1.923, 1.11, 1.963], [0.0, 4.442, 1.963], [5.77, 7.773, 1.963], [1.923, 7.773, 1.963], [3.846, 11.104, 4.318], [7.693, 11.104, 4.318], [5.77, 1.11, 4.318], [3.846, 4.442, 4.318], [1.923, 1.11, 4.318], [7.693, 4.442, 4.318], [5.77, 7.773, 4.318], [1.923, 7.773, 4.318], [5.77, 12.214, 5.104], [1.923, 12.214, 5.104], [0.0, 2.221, 5.104], [5.77, 5.552, 5.104], [3.846, 2.221, 5.104], [1.923, 5.552, 5.104], [0.0, 8.883, 5.104], [3.846, 8.883, 5.104], [1.901, 5.521, 7.416], [5.783, 5.528, 7.454], [7.656, 8.927, 7.44], [5.723, 12.204, 7.463], [3.869, 8.894, 7.468], [0.025, 2.22, 7.486], [3.871, 2.254, 7.491], [1.919, 12.23, 7.508], [3.824, 6.634, 8.117], [0.014, 6.7, 8.152], [7.631, 13.302, 8.27], [1.943, 3.338, 8.297], [1.914, 9.945, 8.265], [5.815, 3.325, 8.316], [5.764, 10.016, 8.326], [3.843, 0.043, 8.322], [1.82, 11.801, 10.171], [3.778, 6.379, 10.405], [0.092, 6.772, 10.465], [7.269, 13.213, 10.593], [1.824, 9.412, 10.593], [1.99, 3.5, 10.659], [6.023, 3.451, 10.694], [5.814, 10.005, 10.714], [3.824, 0.05, 10.714], [3.931, 8.69, 11.422], [0.017, 1.993, 11.611], [0.156, 4.715, 11.63], [4.028, 4.353, 11.608], [5.76, 6.659, 11.667], [2.027, 6.73, 11.926], [7.596, 8.825, 11.753], [5.562, 12.161, 11.855], [2.878, 1.769, 12.062], [3.381, 10.964, 12.022], [1.536, 13.167, 12.08], [6.541, 0.7, 13.242], [6.888, 10.638, 13.375], [6.003, 3.235, 13.552], [3.262, 7.981, 13.676], [6.578, 5.632, 13.636], [1.582, 11.163, 13.736], [3.654, 3.164, 13.936], [5.647, 8.414, 13.906], [1.072, 3.117, 14.3], [4.178, 5.716, 14.192], [4.391, 0.717, 14.211], [1.158, 5.797, 14.364], [4.468, 11.088, 14.235], [0.916, 8.52, 14.322], [1.016, 0.433, 14.304], [6.675, 12.431, 15.596], [6.677, 1.783, 15.747], [2.822, 9.7, 15.794], [6.745, 7.023, 15.824], [6.714, 4.405, 15.846], [2.815, 12.449, 15.811], [6.71, 9.868, 15.818], [2.775, 1.823, 15.946], [2.765, 4.379, 15.968], [2.774, 7.131, 15.965], [4.799, 8.429, 16.934], [0.862, 8.453, 17.072], [4.758, 11.102, 16.956], [0.912, 11.116, 16.949], [4.781, 0.446, 16.948], [0.848, 0.435, 17.026], [4.773, 3.106, 17.035], [0.842, 3.092, 17.129], [4.765, 5.762, 16.974], [0.887, 5.761, 17.132], [2.844, 9.774, 18.51], [6.652, 9.782, 18.551], [2.839, 12.44, 18.52], [6.652, 12.43, 18.546], [2.834, 1.765, 18.582], [6.635, 1.762, 18.605], [2.846, 4.431, 18.606], [6.633, 4.436, 18.626], [2.856, 7.106, 18.576], [6.641, 7.104, 18.568], [0.902, 11.11, 19.869], [4.744, 11.111, 19.888], [0.89, 0.433, 19.907], [4.742, 0.434, 19.931], [0.892, 3.092, 19.946], [4.741, 3.09, 19.97], [0.905, 5.764, 19.937], [4.746, 5.761, 19.936], [0.898, 8.443, 19.898], [4.752, 8.444, 19.899], [2.817, 9.771, 21.211], [6.679, 9.767, 21.243], [2.808, 12.432, 21.23], [6.67, 12.432, 21.266], [2.802, 1.767, 21.278], [6.667, 1.772, 21.309], [2.804, 4.428, 21.286], [6.693, 4.424, 21.319], [2.818, 7.106, 21.255], [6.684, 7.096, 21.254], [0.916, 11.084, 22.777], [4.731, 11.101, 22.752], [0.896, 0.433, 22.779], [4.71, 0.441, 22.793], [0.936, 3.101, 22.886], [4.706, 3.1, 22.827], [0.941, 5.78, 22.812], [4.73, 5.763, 22.734], [0.926, 8.436, 22.791], [4.737, 8.441, 22.753]]}, "structure_relaxed_in_r2scan": {"lattice_angstrom": [[7.693, 0.0, 0.0], [0.0, 13.324, 0.0], [-0.547, 3.072, 38.695]], "species": ["V", "V", "V", "V", "V", "V", "V", "V", "V", "V", "Pt", "Pt", "Pt", "Pt", "Pt", "Pt", "Pt", "Pt", "Si", "Pt", "Pt", "Pt", "Si", "Si", "Pt", "Si", "Si", "Si", "Si", "Pt", "Pt", "Si", "Pt", "Pt", "Pt", "Pt", "Pt", "Pt", "Pt", "Pt", "Si", "Si", "Si", "Si", "Si", "Si", "Si", "Si", "Si", "Si", "Si", "Si", "Si", "Si", "Si", "Si", "Si", "Si", "Si", "Si", "Si", "Si", "Si", "Si", "Si", "Si", "Si", "Si", "Si", "Si", "Si", "Si", "Si", "Si", "Si", "Si", "Si", "Si", "Si", "Si", "Si", "Si", "Si", "Si", "Si", "Si", "Si", "Si", "Si", "Si", "Si", "Si", "Si", "Si", "Si", "Si", "Si", "Si", "Si", "Si", "Si", "Si", "Si", "Si", "Si", "Si", "Si", "Si", "Si", "Si", "Si", "Si", "Si", "Si", "Si", "Si", "Si", "Si", "Si", "Si", "Si", "Si", "Si", "Si", "Si", "Si", "Si", "Si", "Si", "Si", "Si", "Si", "Si", "Si", "Si", "Si", "Pt", "Si", "Si", "Si", "Si", "Si", "Si", "Si", "Si", "Pt", "Pt", "Pt", "Pt", "Pt", "Pt", "Pt", "Pt", "Pt", "Si", "Si", "Si", "Si", "Pt", "Si", "Si", "Pt", "Si", "Pt", "Pt", "Pt", "Pt", "Pt", "Pt", "Pt", "Pt", "V", "V", "V", "V", "V", "V", "V", "V", "V", "V", "Pt", "Pt", "Pt", "Pt", "Pt", "Pt", "Pt", "Pt", "Pt", "Pt", "Pt", "Pt", "Pt", "Pt", "Pt", "Pt", "Pt", "Pt", "Pt", "Pt", "V", "V", "V", "V", "V", "V", "V", "V", "V", "V", "Pt", "Pt", "Pt", "Pt", "Pt", "Pt", "Pt", "Pt", "Pt", "Pt", "Pt", "Pt", "Pt", "Pt", "Pt", "Pt", "Pt", "Pt", "Pt", "Pt"], "cartesian_positions_angstrom": [[3.436, 6.637, -14.752], [7.194, 4.024, -14.814], [7.242, 1.357, -14.705], [7.217, 12.038, -14.689], [3.373, 9.352, -14.759], [7.216, 6.756, -14.747], [7.198, 9.317, -14.621], [3.407, 1.355, -14.559], [3.429, 4.018, -14.654], [3.378, 12.05, -14.532], [5.434, 2.711, -13.325], [1.465, 7.832, -13.193], [1.243, 2.953, -13.239], [5.36, 10.687, -13.215], [5.201, 8.04, -13.22], [5.395, 13.366, -13.176], [1.428, 10.618, -13.3], [1.143, 13.412, -13.087], [0.572, 5.388, -12.867], [5.647, 5.406, -13.12], [2.919, 5.443, -12.541], [3.314, 1.533, -11.844], [3.41, 9.558, -12.077], [7.268, 11.319, -11.889], [3.274, 11.993, -11.734], [4.226, 3.69, -11.545], [0.782, 7.848, -10.914], [5.63, 6.879, -11.161], [0.864, 1.838, -11.152], [6.44, 9.213, -10.771], [7.015, 0.062, -10.805], [4.696, 0.088, -10.566], [-0.153, 5.74, -10.414], [6.488, 3.076, -10.65], [1.918, 3.807, -10.537], [3.345, 7.514, -10.699], [1.345, 10.174, -10.57], [4.663, 5.091, -9.736], [1.949, 0.099, -9.751], [3.976, 10.075, -9.749], [5.959, 9.86, -8.468], [5.875, 3.387, -8.363], [7.584, -0.044, -8.433], [7.653, 6.629, -8.179], [1.943, 3.45, -8.234], [3.763, 6.868, -8.314], [3.895, 0.056, -8.2], [1.876, 10.06, -8.244], [1.912, 1.218, -7.526], [7.642, 11.149, -7.465], [3.876, 11.144, -7.506], [5.812, 1.205, -7.478], [3.849, 4.517, -7.458], [1.832, 7.844, -7.444], [7.712, 4.445, -7.402], [5.754, 7.788, -7.441], [5.77, 7.773, -5.104], [1.923, 7.773, -5.104], [0.0, 11.104, -5.104], [5.77, 1.11, -5.104], [3.846, 11.104, -5.104], [1.923, 1.11, -5.104], [0.0, 4.442, -5.104], [3.846, 4.442, -5.104], [0.0, 8.883, -4.318], [3.846, 8.883, -4.318], [1.923, 12.214, -4.318], [0.0, 2.221, -4.318], [5.77, 12.214, -4.318], [3.846, 2.221, -4.318], [1.923, 5.552, -4.318], [5.77, 5.552, -4.318], [0.0, 8.883, -1.963], [3.846, 8.883, -1.963], [1.923, 12.214, -1.963], [0.0, 2.221, -1.963], [5.77, 12.214, -1.963], [3.846, 2.221, -1.963], [1.923, 5.552, -1.963], [5.77, 5.552, -1.963], [1.923, 9.993, -1.178], [5.77, 9.993, -1.178], [3.846, 13.324, -1.178], [1.923, 3.331, -1.178], [0.0, 0.0, -1.178], [5.77, 3.331, -1.178], [3.846, 6.662, -1.178], [0.0, 6.662, -1.178], [1.923, 9.993, 1.178], [5.77, 9.993, 1.178], [3.846, 13.324, 1.178], [1.923, 3.331, 1.178], [7.693, 13.324, 1.178], [5.77, 3.331, 1.178], [3.846, 6.662, 1.178], [7.693, 6.662, 1.178], [3.846, 11.104, 1.963], [0.0, 11.104, 1.963], [5.77, 1.11, 1.963], [3.846, 4.442, 1.963], [1.923, 1.11, 1.963], [0.0, 4.442, 1.963], [5.77, 7.773, 1.963], [1.923, 7.773, 1.963], [3.846, 11.104, 4.318], [7.693, 11.104, 4.318], [5.77, 1.11, 4.318], [3.846, 4.442, 4.318], [1.923, 1.11, 4.318], [7.693, 4.442, 4.318], [5.77, 7.773, 4.318], [1.923, 7.773, 4.318], [5.77, 12.214, 5.104], [1.923, 12.214, 5.104], [0.0, 2.221, 5.104], [5.77, 5.552, 5.104], [3.846, 2.221, 5.104], [1.923, 5.552, 5.104], [0.0, 8.883, 5.104], [3.846, 8.883, 5.104], [1.877, 5.534, 7.427], [5.758, 5.545, 7.445], [7.666, 8.951, 7.444], [5.7, 12.216, 7.459], [3.857, 8.917, 7.474], [0.005, 2.242, 7.477], [3.854, 2.249, 7.486], [1.877, 12.256, 7.522], [3.803, 6.654, 8.103], [-0.025, 6.721, 8.144], [7.592, 13.343, 8.247], [1.936, 3.344, 8.296], [1.915, 9.978, 8.308], [5.789, 3.343, 8.292], [5.763, 10.026, 8.319], [3.822, 0.041, 8.325], [1.911, 11.783, 10.233], [3.806, 6.409, 10.38], [-0.018, 6.79, 10.453], [7.349, 13.162, 10.585], [1.826, 9.445, 10.663], [2.019, 3.46, 10.656], [5.995, 3.461, 10.655], [5.793, 9.983, 10.702], [3.87, -0.022, 10.709], [3.918, 8.688, 11.44], [-0.022, 2.015, 11.547], [0.157, 4.703, 11.553], [4.033, 4.361, 11.609], [5.725, 6.657, 11.76], [1.98, 6.688, 11.818], [7.578, 8.835, 11.763], [5.618, 12.132, 11.854], [2.925, 1.721, 12.054], [3.446, 10.948, 12.108], [1.525, 13.168, 12.133], [6.598, 0.718, 13.167], [6.951, 10.565, 13.44], [6.019, 3.251, 13.588], [3.123, 7.842, 13.615], [6.658, 5.603, 13.63], [1.656, 11.153, 13.764], [3.663, 3.151, 13.912], [5.47, 8.423, 14.03], [1.08, 3.094, 14.335], [4.244, 5.672, 14.225], [4.493, 0.705, 14.234], [1.235, 5.799, 14.344], [4.598, 11.177, 14.288], [0.829, 8.546, 14.363], [0.967, 0.393, 14.362], [6.703, 12.394, 15.671], [6.705, 1.794, 15.761], [2.856, 9.669, 15.759], [6.756, 6.997, 15.82], [6.737, 4.439, 15.856], [2.824, 12.442, 15.808], [6.727, 9.894, 15.866], [2.815, 1.843, 15.92], [2.801, 4.338, 15.971], [2.796, 7.163, 15.968], [4.822, 8.426, 16.93], [0.885, 8.452, 17.094], [4.747, 11.099, 16.982], [0.95, 11.111, 16.967], [4.788, 0.456, 16.963], [0.882, 0.424, 17.055], [4.806, 3.106, 17.037], [0.862, 3.08, 17.129], [4.783, 5.76, 16.983], [0.917, 5.751, 17.126], [2.874, 9.765, 18.513], [6.661, 9.774, 18.551], [2.863, 12.436, 18.525], [6.668, 12.421, 18.533], [2.865, 1.761, 18.574], [6.651, 1.758, 18.599], [2.875, 4.431, 18.598], [6.65, 4.436, 18.624], [2.886, 7.103, 18.573], [6.652, 7.1, 18.558], [0.923, 11.097, 19.857], [4.755, 11.099, 19.912], [0.907, 0.444, 19.895], [4.766, 0.438, 19.934], [0.907, 3.097, 19.918], [4.759, 3.094, 19.974], [0.932, 5.762, 19.913], [4.754, 5.756, 19.943], [0.91, 8.438, 19.878], [4.768, 8.437, 19.911], [2.817, 9.771, 21.207], [6.705, 9.762, 21.234], [2.818, 12.434, 21.225], [6.697, 12.429, 21.245], [2.813, 1.768, 21.265], [6.694, 1.778, 21.295], [2.81, 4.423, 21.274], [6.717, 4.427, 21.31], [2.82, 7.106, 21.25], [6.716, 7.093, 21.24], [0.927, 11.079, 22.772], [4.752, 11.103, 22.728], [0.908, 0.426, 22.758], [4.74, 0.437, 22.762], [0.955, 3.101, 22.87], [4.731, 3.098, 22.801], [0.958, 5.785, 22.797], [4.735, 5.764, 22.707], [0.93, 8.441, 22.801], [4.763, 8.438, 22.724]]}}, {"contact_face": "(001)", "contact_strains_percent": [3.7, -2.1], "area_angstrom2": 115.3, "formula": "Pt89Si145V33", "electron_barrier_eV": 0.81, "hole_barrier_eV": 0.31, "interface_energy_J_per_m2": -0.52, "rough_electron_barriers_at_the_semiconductors_upper_and_lower_faces_from_the_field_in_its_middle_eV": [0.73, 0.9], "depth_of_the_deepest_atom_whose_bonding_differs_from_the_bulks_angstrom": 3.9, "k_mesh": [4, 4, 1], "largest_force_eV_per_angstrom": 0.085, "relaxation_settled": true, "thickest_mixed_layer_angstrom": 2.5, "contact_atoms": 122, "contact_atoms_over_3.6_angstrom_from_the_semiconductors": 65, "structure_from_the_learned_potential": {"lattice_angstrom": [[11.539, 0.0, 0.0], [-5.77, 9.993, 0.0], [5.74, -1.442, 40.666]], "species": ["V", "V", "V", "V", "V", "V", "V", "V", "V", "V", "V", "Pt", "Pt", "Pt", "Pt", "Pt", "Pt", "Pt", "Pt", "Pt", "Pt", "Pt", "Si", "Si", "Si", "Si", "Si", "Si", "Si", "Si", "Si", "Pt", "Si", "Pt", "Pt", "Pt", "Pt", "Pt", "Pt", "Pt", "Pt", "Pt", "Si", "Si", "Si", "Si", "Si", "Si", "Si", "Si", "Si", "Si", "Si", "Si", "Si", "Si", "Si", "Si", "Si", "Si", "Si", "Si", "Si", "Si", "Si", "Si", "Si", "Si", "Si", "Si", "Si", "Si", "Si", "Si", "Si", "Si", "Si", "Si", "Si", "Si", "Si", "Si", "Si", "Si", "Si", "Si", "Si", "Si", "Si", "Si", "Si", "Si", "Si", "Si", "Si", "Si", "Si", "Si", "Si", "Si", "Si", "Si", "Si", "Si", "Si", "Si", "Si", "Si", "Si", "Si", "Si", "Si", "Si", "Si", "Si", "Si", "Si", "Si", "Si", "Si", "Si", "Si", "Si", "Si", "Si", "Si", "Si", "Si", "Si", "Si", "Si", "Si", "Si", "Si", "Si", "Si", "Si", "Si", "Si", "Si", "Si", "Si", "Si", "Si", "Si", "Si", "Si", "Si", "Si", "Si", "Si", "Si", "Si", "Si", "Si", "Si", "Si", "Si", "Si", "Si", "Si", "Si", "Si", "Si", "Si", "Si", "Si", "Si", "Pt", "Pt", "Pt", "Pt", "Pt", "Pt", "Pt", "Pt", "Pt", "Pt", "Pt", "Si", "Si", "Si", "Si", "Si", "Si", "Si", "Pt", "Si", "Si", "Pt", "Pt", "Pt", "Pt", "Pt", "Pt", "Pt", "Pt", "Pt", "Pt", "Pt", "Pt", "V", "V", "V", "V", "V", "V", "V", "V", "V", "V", "V", "Pt", "Pt", "Pt", "Pt", "Pt", "Pt", "Pt", "Pt", "Pt", "Pt", "Pt", "Pt", "Pt", "Pt", "Pt", "Pt", "Pt", "Pt", "Pt", "Pt", "Pt", "Pt", "V", "V", "V", "V", "V", "V", "V", "V", "V", "V", "V", "Pt", "Pt", "Pt", "Pt", "Pt", "Pt", "Pt", "Pt", "Pt", "Pt", "Pt", "Pt", "Pt", "Pt", "Pt", "Pt", "Pt", "Pt", "Pt", "Pt", "Pt", "Pt"], "cartesian_positions_angstrom": [[5.572, 9.491, -17.808], [2.176, 1.438, -17.763], [3.53, 7.727, -17.762], [6.213, 5.003, -17.632], [8.974, 2.318, -17.685], [6.715, 0.422, -17.683], [4.141, 3.164, -17.653], [-1.272, 8.581, -17.588], [1.439, 5.854, -17.622], [-3.254, 6.878, -17.577], [-0.569, 4.062, -17.561], [-0.045, 1.531, -16.309], [3.896, 5.466, -16.243], [-3.715, 9.353, -16.247], [6.383, 2.757, -16.22], [8.563, 4.458, -16.156], [1.255, 8.056, -16.165], [5.77, 7.468, -16.157], [1.843, 3.599, -16.116], [4.45, 0.805, -16.119], [-0.969, 6.394, -16.047], [8.893, 0.297, -15.933], [3.43, 7.8, -15.262], [9.7, 2.538, -15.04], [7.338, 6.072, -14.993], [6.662, 0.382, -14.992], [0.396, 4.961, -14.651], [0.654, 0.306, -14.341], [3.086, 4.57, -14.188], [-2.353, 9.843, -14.142], [5.513, 3.275, -14.043], [-0.379, 8.542, -13.938], [-2.043, 6.883, -13.819], [7.643, 2.214, -13.784], [3.33, 2.265, -13.786], [5.323, 5.637, -13.795], [0.364, 2.573, -13.776], [4.762, 8.714, -13.649], [-4.078, 8.177, -13.683], [1.924, 6.54, -13.693], [-1.762, 4.558, -13.611], [2.125, 9.317, -13.022], [-0.013, 8.86, -11.595], [3.787, 2.23, -11.476], [0.058, 2.299, -11.479], [7.695, 2.284, -11.442], [5.745, 5.527, -11.456], [-1.874, 5.527, -11.413], [3.937, 8.911, -11.386], [-3.851, 8.803, -11.393], [1.944, 5.699, -11.421], [-1.912, 9.997, -10.674], [7.683, 0.063, -10.671], [1.937, 3.435, -10.638], [0.07, 0.08, -10.616], [7.693, 6.594, -10.609], [5.736, 3.317, -10.613], [-1.894, 3.318, -10.602], [-0.002, 6.712, -10.592], [3.891, 6.702, -10.554], [-1.92, 9.99, -8.298], [1.926, 9.972, -8.285], [1.931, 3.372, -8.266], [0.022, 0.02, -8.254], [5.759, 3.317, -8.256], [7.697, 6.634, -8.248], [-0.007, 6.676, -8.239], [9.622, 3.318, -8.24], [3.87, 6.671, -8.21], [1.943, 1.138, -7.476], [5.772, 1.093, -7.475], [9.619, 1.096, -7.468], [-1.933, 7.777, -7.464], [-0.002, 4.449, -7.459], [5.795, 7.786, -7.458], [7.692, 4.419, -7.458], [1.928, 7.768, -7.458], [3.856, 4.448, -7.449], [7.693, 4.442, -5.104], [5.77, 7.773, -5.104], [9.616, 1.11, -5.104], [0.0, 4.442, -5.104], [-1.923, 7.773, -5.104], [1.923, 1.11, -5.104], [3.846, 4.442, -5.104], [1.923, 7.773, -5.104], [5.77, 1.11, -5.104], [-1.923, 5.552, -4.318], [-3.846, 8.883, -4.318], [0.0, 2.221, -4.318], [1.923, 5.552, -4.318], [0.0, 8.883, -4.318], [3.846, 2.221, -4.318], [5.77, 5.552, -4.318], [3.846, 8.883, -4.318], [7.693, 2.221, -4.318], [-1.923, 5.552, -1.963], [-3.846, 8.883, -1.963], [0.0, 2.221, -1.963], [1.923, 5.552, -1.963], [0.0, 8.883, -1.963], [3.846, 2.221, -1.963], [5.77, 5.552, -1.963], [3.846, 8.883, -1.963], [7.693, 2.221, -1.963], [0.0, 6.662, -1.178], [-1.923, 9.993, -1.178], [1.923, 3.331, -1.178], [3.846, 6.662, -1.178], [1.923, 9.993, -1.178], [5.77, 3.331, -1.178], [-3.846, 6.662, -1.178], [0.0, 0.0, -1.178], [-1.923, 3.331, -1.178], [0.0, 6.662, 1.178], [-1.923, 9.993, 1.178], [1.923, 3.331, 1.178], [3.846, 6.662, 1.178], [1.923, 9.993, 1.178], [5.77, 3.331, 1.178], [-3.846, 6.662, 1.178], [5.77, 9.993, 1.178], [-1.923, 3.331, 1.178], [1.923, 7.773, 1.963], [5.77, 1.11, 1.963], [3.846, 4.442, 1.963], [5.77, 7.773, 1.963], [9.616, 1.11, 1.963], [7.693, 4.442, 1.963], [-1.923, 7.773, 1.963], [1.923, 1.11, 1.963], [0.0, 4.442, 1.963], [1.923, 7.773, 4.318], [5.77, 1.11, 4.318], [3.846, 4.442, 4.318], [5.77, 7.773, 4.318], [9.616, 1.11, 4.318], [7.693, 4.442, 4.318], [-1.923, 7.773, 4.318], [1.923, 1.11, 4.318], [0.0, 4.442, 4.318], [3.846, 8.883, 5.104], [7.693, 2.221, 5.104], [5.77, 5.552, 5.104], [-3.846, 8.883, 5.104], [0.0, 2.221, 5.104], [-1.923, 5.552, 5.104], [0.0, 8.883, 5.104], [3.846, 2.221, 5.104], [1.923, 5.552, 5.104], [1.958, 5.487, 7.398], [-3.788, 8.959, 7.447], [3.83, 8.806, 7.44], [3.942, 2.242, 7.452], [7.687, 2.177, 7.463], [0.036, 2.221, 7.462], [5.804, 5.499, 7.471], [-1.932, 5.499, 7.468], [0.026, 8.903, 7.525], [1.987, 3.269, 8.221], [3.898, 6.61, 8.317], [-3.91, 6.771, 8.281], [9.554, 3.3, 8.322], [5.74, 9.824, 8.327], [3.884, 0.078, 8.362], [1.99, 9.968, 8.349], [5.834, 3.319, 8.39], [-0.018, 6.684, 8.342], [-0.671, 1.702, 9.769], [1.732, 5.736, 9.768], [-1.901, 6.367, 9.829], [4.129, 6.53, 10.734], [1.901, 3.043, 10.558], [7.057, 7.005, 10.617], [3.859, 0.45, 10.697], [5.452, 9.221, 10.661], [9.354, 3.728, 10.667], [2.506, 10.041, 10.656], [5.935, 3.37, 10.767], [-2.527, 8.259, 11.096], [1.473, 0.736, 11.032], [1.959, 7.775, 10.985], [-0.182, 5.254, 11.098], [6.217, 1.052, 11.239], [3.781, 4.191, 11.27], [7.558, 4.907, 11.591], [-0.291, 7.902, 11.912], [9.688, 1.614, 11.984], [5.37, 7.595, 12.449], [-0.081, 3.147, 12.458], [7.486, 2.068, 13.111], [4.244, 9.562, 13.254], [4.809, 5.015, 13.258], [2.754, 3.144, 13.309], [1.072, 0.882, 13.337], [5.272, 0.416, 13.325], [-2.625, 8.657, 13.418], [2.244, 7.594, 13.316], [9.142, 4.338, 13.368], [7.217, 6.485, 13.398], [0.132, 5.73, 13.428], [-0.11, 8.109, 14.687], [9.983, 1.847, 14.702], [5.092, 2.645, 14.74], [1.904, 9.861, 14.723], [2.507, 5.364, 14.808], [4.546, 7.17, 14.85], [-2.08, 6.409, 14.894], [6.589, 8.868, 14.86], [0.479, 3.556, 14.868], [7.062, 4.325, 14.868], [3.122, 0.902, 14.882], [6.976, 6.683, 16.095], [-2.504, 8.584, 16.119], [0.669, 1.256, 16.049], [-1.942, 4.016, 16.027], [2.227, 7.661, 16.047], [5.42, 0.365, 16.039], [2.761, 3.109, 16.073], [0.159, 5.833, 16.108], [4.294, 9.509, 15.988], [7.561, 2.139, 15.939], [4.842, 4.915, 16.057], [-4.86, 9.001, 17.566], [3.038, 0.852, 17.58], [0.408, 3.544, 17.602], [-2.213, 6.278, 17.575], [1.982, 9.92, 17.556], [5.163, 2.631, 17.547], [2.498, 5.386, 17.576], [-0.125, 8.111, 17.585], [9.856, 1.742, 17.57], [7.246, 4.412, 17.559], [4.584, 7.212, 17.561], [0.684, 1.274, 18.915], [2.797, 3.126, 18.92], [0.138, 5.815, 18.918], [-2.495, 8.563, 18.909], [7.513, 2.19, 18.91], [4.863, 4.915, 18.902], [2.225, 7.646, 18.901], [5.42, 0.393, 18.902], [-1.956, 4.001, 18.92], [6.926, 6.699, 18.908], [4.338, 9.453, 18.902], [-4.833, 8.991, 20.245], [3.042, 0.851, 20.257], [0.425, 3.535, 20.283], [-2.241, 6.29, 20.248], [2.004, 9.918, 20.243], [5.124, 2.676, 20.257], [2.513, 5.367, 20.268], [-0.131, 8.089, 20.251], [9.871, 1.72, 20.266], [7.206, 4.471, 20.268], [4.592, 7.165, 20.26], [0.718, 1.27, 21.774], [2.773, 3.122, 21.814], [0.153, 5.8, 21.766], [-2.522, 8.572, 21.79], [7.492, 2.207, 21.771], [4.849, 4.905, 21.856], [2.227, 7.649, 21.743], [5.409, 0.389, 21.705], [-1.956, 4.006, 21.74], [6.908, 6.731, 21.796], [4.397, 9.433, 21.767]]}, "structure_relaxed_in_r2scan": {"lattice_angstrom": [[11.539, 0.0, 0.0], [-5.77, 9.993, 0.0], [5.802, -1.572, 40.622]], "species": ["V", "V", "V", "V", "V", "V", "V", "V", "V", "V", "V", "Pt", "Pt", "Pt", "Pt", "Pt", "Pt", "Pt", "Pt", "Pt", "Pt", "Pt", "Si", "Si", "Si", "Si", "Si", "Si", "Si", "Si", "Si", "Pt", "Si", "Pt", "Pt", "Pt", "Pt", "Pt", "Pt", "Pt", "Pt", "Pt", "Si", "Si", "Si", "Si", "Si", "Si", "Si", "Si", "Si", "Si", "Si", "Si", "Si", "Si", "Si", "Si", "Si", "Si", "Si", "Si", "Si", "Si", "Si", "Si", "Si", "Si", "Si", "Si", "Si", "Si", "Si", "Si", "Si", "Si", "Si", "Si", "Si", "Si", "Si", "Si", "Si", "Si", "Si", "Si", "Si", "Si", "Si", "Si", "Si", "Si", "Si", "Si", "Si", "Si", "Si", "Si", "Si", "Si", "Si", "Si", "Si", "Si", "Si", "Si", "Si", "Si", "Si", "Si", "Si", "Si", "Si", "Si", "Si", "Si", "Si", "Si", "Si", "Si", "Si", "Si", "Si", "Si", "Si", "Si", "Si", "Si", "Si", "Si", "Si", "Si", "Si", "Si", "Si", "Si", "Si", "Si", "Si", "Si", "Si", "Si", "Si", "Si", "Si", "Si", "Si", "Si", "Si", "Si", "Si", "Si", "Si", "Si", "Si", "Si", "Si", "Si", "Si", "Si", "Si", "Si", "Si", "Si", "Si", "Si", "Si", "Si", "Pt", "Pt", "Pt", "Pt", "Pt", "Pt", "Pt", "Pt", "Pt", "Pt", "Pt", "Si", "Si", "Si", "Si", "Si", "Si", "Si", "Pt", "Si", "Si", "Pt", "Pt", "Pt", "Pt", "Pt", "Pt", "Pt", "Pt", "Pt", "Pt", "Pt", "Pt", "V", "V", "V", "V", "V", "V", "V", "V", "V", "V", "V", "Pt", "Pt", "Pt", "Pt", "Pt", "Pt", "Pt", "Pt", "Pt", "Pt", "Pt", "Pt", "Pt", "Pt", "Pt", "Pt", "Pt", "Pt", "Pt", "Pt", "Pt", "Pt", "V", "V", "V", "V", "V", "V", "V", "V", "V", "V", "V", "Pt", "Pt", "Pt", "Pt", "Pt", "Pt", "Pt", "Pt", "Pt", "Pt", "Pt", "Pt", "Pt", "Pt", "Pt", "Pt", "Pt", "Pt", "Pt", "Pt", "Pt", "Pt"], "cartesian_positions_angstrom": [[5.565, 9.556, -17.757], [2.141, 1.51, -17.766], [3.584, 7.864, -17.696], [6.122, 5.044, -17.573], [9.0, 2.453, -17.701], [6.637, 0.48, -17.687], [4.188, 3.308, -17.625], [-1.251, 8.667, -17.56], [1.434, 5.927, -17.656], [-3.156, 7.001, -17.533], [-0.614, 4.116, -17.565], [-0.094, 1.628, -16.316], [3.81, 5.618, -16.219], [-3.702, 9.4, -16.276], [6.423, 2.808, -16.228], [8.551, 4.605, -16.192], [1.345, 8.108, -16.139], [5.768, 7.533, -16.106], [1.839, 3.652, -16.112], [4.404, 0.942, -16.17], [-0.878, 6.446, -16.11], [8.781, 0.484, -16.027], [3.526, 8.046, -15.111], [9.653, 2.667, -15.075], [7.359, 6.15, -14.896], [6.546, 0.339, -15.037], [0.392, 4.963, -14.612], [0.667, 0.372, -14.382], [3.112, 4.554, -14.216], [-2.104, 9.884, -14.152], [5.597, 3.284, -14.049], [-0.192, 8.525, -13.74], [-1.926, 6.961, -13.948], [7.648, 2.081, -13.786], [3.44, 2.286, -13.774], [5.356, 5.604, -13.776], [0.26, 2.589, -13.744], [5.055, 8.6, -13.485], [-3.863, 8.332, -13.732], [1.945, 6.482, -13.696], [-1.789, 4.662, -13.646], [2.407, 9.262, -13.316], [-0.104, 8.856, -11.415], [3.761, 2.213, -11.434], [0.02, 2.265, -11.443], [7.667, 2.207, -11.426], [5.748, 5.481, -11.441], [-1.89, 5.451, -11.382], [3.883, 8.895, -11.379], [-3.877, 8.763, -11.388], [1.911, 5.693, -11.43], [-1.996, 9.987, -10.609], [7.637, -0.019, -10.675], [1.904, 3.426, -10.644], [0.044, 0.039, -10.621], [7.695, 6.551, -10.614], [5.724, 3.277, -10.607], [-1.928, 3.26, -10.568], [-0.041, 6.657, -10.568], [3.878, 6.672, -10.587], [-1.95, 9.981, -8.252], [1.908, 9.949, -8.274], [1.918, 3.369, -8.27], [0.011, 0.001, -8.255], [5.752, 3.3, -8.251], [7.686, 6.609, -8.254], [-0.022, 6.645, -8.22], [9.598, 3.283, -8.219], [3.862, 6.655, -8.228], [1.919, 1.136, -7.47], [5.76, 1.079, -7.47], [9.605, 1.067, -7.463], [-1.948, 7.757, -7.461], [-0.02, 4.422, -7.455], [5.787, 7.768, -7.464], [7.679, 4.402, -7.452], [1.918, 7.744, -7.46], [3.848, 4.435, -7.454], [7.693, 4.442, -5.104], [5.77, 7.773, -5.104], [9.616, 1.11, -5.104], [0.0, 4.442, -5.104], [-1.923, 7.773, -5.104], [1.923, 1.11, -5.104], [3.846, 4.442, -5.104], [1.923, 7.773, -5.104], [5.77, 1.11, -5.104], [-1.923, 5.552, -4.318], [-3.846, 8.883, -4.318], [0.0, 2.221, -4.318], [1.923, 5.552, -4.318], [0.0, 8.883, -4.318], [3.846, 2.221, -4.318], [5.77, 5.552, -4.318], [3.846, 8.883, -4.318], [7.693, 2.221, -4.318], [-1.923, 5.552, -1.963], [-3.846, 8.883, -1.963], [0.0, 2.221, -1.963], [1.923, 5.552, -1.963], [0.0, 8.883, -1.963], [3.846, 2.221, -1.963], [5.77, 5.552, -1.963], [3.846, 8.883, -1.963], [7.693, 2.221, -1.963], [0.0, 6.662, -1.178], [-1.923, 9.993, -1.178], [1.923, 3.331, -1.178], [3.846, 6.662, -1.178], [1.923, 9.993, -1.178], [5.77, 3.331, -1.178], [-3.846, 6.662, -1.178], [0.0, 0.0, -1.178], [-1.923, 3.331, -1.178], [0.0, 6.662, 1.178], [-1.923, 9.993, 1.178], [1.923, 3.331, 1.178], [3.846, 6.662, 1.178], [1.923, 9.993, 1.178], [5.77, 3.331, 1.178], [-3.846, 6.662, 1.178], [5.77, 9.993, 1.178], [-1.923, 3.331, 1.178], [1.923, 7.773, 1.963], [5.77, 1.11, 1.963], [3.846, 4.442, 1.963], [5.77, 7.773, 1.963], [9.616, 1.11, 1.963], [7.693, 4.442, 1.963], [-1.923, 7.773, 1.963], [1.923, 1.11, 1.963], [0.0, 4.442, 1.963], [1.923, 7.773, 4.318], [5.77, 1.11, 4.318], [3.846, 4.442, 4.318], [5.77, 7.773, 4.318], [9.616, 1.11, 4.318], [7.693, 4.442, 4.318], [-1.923, 7.773, 4.318], [1.923, 1.11, 4.318], [0.0, 4.442, 4.318], [3.846, 8.883, 5.104], [7.693, 2.221, 5.104], [5.77, 5.552, 5.104], [-3.846, 8.883, 5.104], [0.0, 2.221, 5.104], [-1.923, 5.552, 5.104], [0.0, 8.883, 5.104], [3.846, 2.221, 5.104], [1.923, 5.552, 5.104], [1.952, 5.569, 7.438], [-3.821, 8.968, 7.457], [3.802, 8.833, 7.452], [3.878, 2.269, 7.474], [7.652, 2.225, 7.474], [-0.008, 2.293, 7.477], [5.77, 5.535, 7.492], [-2.009, 5.533, 7.437], [-0.045, 9.014, 7.496], [1.939, 3.36, 8.212], [3.856, 6.644, 8.33], [-3.918, 6.765, 8.263], [9.533, 3.332, 8.316], [5.716, 9.842, 8.313], [3.805, 0.11, 8.404], [1.949, 10.009, 8.294], [5.776, 3.347, 8.383], [-0.066, 6.761, 8.051], [-0.63, 1.645, 9.833], [1.303, 6.05, 9.865], [-1.719, 6.27, 9.818], [3.913, 6.53, 10.735], [1.726, 3.274, 10.537], [7.174, 6.867, 10.607], [3.754, 0.316, 10.767], [5.557, 9.155, 10.65], [9.268, 3.638, 10.679], [2.378, 10.256, 10.62], [5.876, 3.425, 10.775], [-2.453, 8.086, 11.127], [1.438, 0.873, 10.987], [1.991, 8.002, 10.999], [-0.281, 4.978, 11.238], [6.058, 1.125, 11.195], [3.704, 4.185, 11.249], [7.515, 4.784, 11.787], [-0.201, 7.84, 11.955], [9.676, 1.509, 12.064], [5.412, 7.472, 12.338], [-0.064, 2.974, 12.543], [7.459, 2.105, 13.043], [4.432, 9.474, 13.284], [4.854, 4.994, 13.224], [2.825, 3.123, 13.309], [1.228, 0.81, 13.318], [5.323, 0.353, 13.299], [-2.523, 8.596, 13.41], [2.333, 7.576, 13.3], [9.237, 4.292, 13.389], [7.255, 6.493, 13.43], [0.251, 5.639, 13.438], [-0.046, 8.03, 14.641], [10.026, 1.792, 14.713], [5.168, 2.615, 14.704], [1.998, 9.823, 14.694], [2.588, 5.318, 14.795], [4.666, 7.152, 14.816], [-1.99, 6.372, 14.877], [6.666, 8.814, 14.84], [0.488, 3.477, 14.898], [7.118, 4.293, 14.848], [3.22, 0.848, 14.87], [7.059, 6.637, 16.093], [-2.416, 8.538, 16.098], [0.747, 1.213, 16.02], [-1.875, 3.983, 16.032], [2.29, 7.617, 16.004], [5.501, 0.326, 15.992], [2.826, 3.055, 16.043], [0.229, 5.786, 16.106], [4.369, 9.46, 15.978], [7.61, 2.106, 15.896], [4.9, 4.868, 16.011], [-4.792, 8.96, 17.54], [3.109, 0.808, 17.552], [0.468, 3.494, 17.586], [-2.13, 6.24, 17.561], [2.049, 9.884, 17.506], [5.225, 2.588, 17.518], [2.577, 5.341, 17.536], [-0.041, 8.075, 17.561], [9.911, 1.698, 17.542], [7.307, 4.364, 17.538], [4.653, 7.162, 17.519], [0.742, 1.225, 18.898], [2.83, 3.074, 18.906], [0.219, 5.773, 18.91], [-2.425, 8.528, 18.888], [7.558, 2.141, 18.885], [4.927, 4.872, 18.861], [2.293, 7.605, 18.867], [5.469, 0.332, 18.876], [-1.9, 3.977, 18.913], [7.022, 6.673, 18.881], [4.409, 9.422, 18.871], [-4.775, 8.939, 20.226], [3.102, 0.803, 20.234], [0.476, 3.506, 20.266], [-2.17, 6.26, 20.241], [2.065, 9.873, 20.198], [5.175, 2.631, 20.223], [2.582, 5.338, 20.223], [-0.065, 8.032, 20.231], [9.922, 1.7, 20.237], [7.26, 4.423, 20.241], [4.659, 7.126, 20.218], [0.766, 1.224, 21.726], [2.797, 3.108, 21.758], [0.224, 5.748, 21.774], [-2.482, 8.541, 21.786], [7.558, 2.149, 21.746], [4.917, 4.863, 21.798], [2.292, 7.607, 21.703], [5.474, 0.325, 21.659], [-1.918, 3.98, 21.718], [6.991, 6.67, 21.768], [4.43, 9.408, 21.721]]}}, {"contact_face": "(001)", "contact_strains_percent": [4.5, -5.1], "area_angstrom2": 102.5, "formula": "Pt79Si147V30", "electron_barrier_eV": 0.78, "hole_barrier_eV": 0.34, "interface_energy_J_per_m2": -0.59, "rough_electron_barriers_at_the_semiconductors_upper_and_lower_faces_from_the_field_in_its_middle_eV": [0.61, 0.95], "k_mesh": [4, 2, 1], "largest_force_eV_per_angstrom": 0.099, "relaxation_settled": true, "thickest_mixed_layer_angstrom": 4.2, "contact_atoms": 109, "contact_atoms_over_3.6_angstrom_from_the_semiconductors": 57, "structure_from_the_learned_potential": {"lattice_angstrom": [[-7.693, 0.0, 0.0], [3.846, -13.324, 0.0], [2.033, -1.718, 44.072]], "species": ["V", "V", "V", "V", "V", "V", "V", "V", "V", "V", "Pt", "Pt", "Pt", "Pt", "Pt", "Pt", "Pt", "Pt", "Pt", "Pt", "Si", "Si", "Si", "Si", "Si", "Si", "Si", "Si", "Si", "Si", "Pt", "Pt", "Pt", "Pt", "Pt", "Pt", "Pt", "Pt", "Si", "Si", "Si", "Si", "Si", "Si", "Si", "Si", "Si", "Si", "Si", "Si", "Si", "Si", "Si", "Si", "Si", "Si", "Si", "Si", "Si", "Si", "Si", "Si", "Si", "Si", "Si", "Si", "Si", "Si", "Si", "Si", "Si", "Si", "Si", "Si", "Si", "Si", "Si", "Si", "Si", "Si", "Si", "Si", "Si", "Si", "Si", "Si", "Si", "Si", "Si", "Si", "Si", "Si", "Si", "Si", "Si", "Si", "Si", "Si", "Si", "Si", "Si", "Si", "Si", "Si", "Si", "Si", "Si", "Si", "Si", "Si", "Si", "Si", "Si", "Si", "Si", "Si", "Si", "Si", "Si", "Si", "Si", "Si", "Si", "Si", "Si", "Si", "Si", "Si", "Si", "Si", "Si", "Si", "Si", "Si", "Si", "Si", "Si", "Si", "Si", "Si", "Si", "Si", "Si", "Si", "Si", "Si", "Si", "Si", "Si", "Si", "Si", "Si", "Si", "Si", "Si", "Si", "Si", "Si", "Si", "Si", "Si", "Si", "Pt", "Si", "Si", "Pt", "Si", "Pt", "Pt", "Si", "Pt", "Si", "Pt", "Pt", "Pt", "Si", "Pt", "Si", "Si", "Si", "Pt", "Pt", "Si", "Si", "Si", "Si", "Pt", "Pt", "Pt", "Pt", "Pt", "Pt", "Pt", "Pt", "Pt", "Pt", "V", "V", "V", "V", "V", "V", "V", "V", "V", "V", "Pt", "Pt", "Pt", "Pt", "Pt", "Pt", "Pt", "Pt", "Pt", "Pt", "Pt", "Pt", "Pt", "Pt", "Pt", "Pt", "Pt", "Pt", "Pt", "Pt", "V", "V", "V", "V", "V", "V", "V", "V", "V", "V", "Pt", "Pt", "Pt", "Pt", "Pt", "Pt", "Pt", "Pt", "Pt", "Pt", "Pt", "Pt", "Pt", "Pt", "Pt", "Pt", "Pt", "Pt", "Pt", "Pt"], "cartesian_positions_angstrom": [[-4.89, -0.265, -18.009], [-1.822, -10.677, -17.974], [0.846, -6.798, -17.947], [-0.748, -1.758, -17.972], [-4.151, -2.919, -17.932], [-3.418, -5.641, -17.885], [-2.595, -8.191, -17.824], [1.6, -9.782, -17.844], [0.068, -4.255, -17.818], [2.413, -12.378, -17.778], [-6.258, -2.146, -16.44], [-4.87, -7.591, -16.349], [0.018, -11.634, -16.396], [-1.317, -6.229, -16.373], [-3.91, -10.132, -16.396], [-2.12, -3.613, -16.375], [-0.321, -8.83, -16.376], [-3.044, -1.04, -16.378], [-2.641, -12.56, -16.303], [-5.423, -4.807, -16.273], [-0.547, -0.784, -15.764], [2.187, -11.806, -15.379], [0.784, -6.596, -15.304], [-3.363, -6.118, -15.098], [-6.082, -3.361, -14.356], [-1.593, -11.99, -14.229], [-3.662, -9.002, -14.28], [-3.972, -1.575, -14.236], [-1.667, -3.04, -14.083], [0.076, -9.15, -14.044], [-3.819, -4.056, -13.966], [-0.151, -4.799, -13.901], [-1.757, -7.651, -13.905], [-6.223, -0.935, -13.837], [2.016, -7.87, -13.713], [-3.807, -11.289, -13.743], [-1.762, -0.693, -13.722], [0.558, -11.385, -13.624], [-3.85, -4.382, -11.594], [-0.012, -4.491, -11.536], [-1.894, -7.777, -11.54], [-5.847, -1.089, -11.479], [1.948, -7.803, -11.376], [-3.793, -11.115, -11.396], [-1.923, -1.074, -11.366], [0.09, -11.127, -11.322], [-3.809, -6.622, -10.702], [-5.79, -3.334, -10.694], [-1.92, -3.344, -10.647], [0.004, -6.683, -10.625], [-1.87, -9.979, -10.622], [-3.89, -0.036, -10.58], [-0.007, 0.016, -10.541], [1.999, -10.003, -10.521], [-5.779, -3.336, -8.31], [-3.83, -6.639, -8.311], [-1.92, -3.336, -8.281], [-1.904, -9.977, -8.263], [0.003, -6.656, -8.261], [-3.868, -0.017, -8.229], [1.952, -9.991, -8.19], [0.002, 0.002, -8.202], [-5.759, -5.548, -7.48], [-3.855, -2.242, -7.47], [-1.918, -5.548, -7.465], [0.002, -2.23, -7.465], [-3.818, -8.855, -7.462], [0.013, -8.874, -7.455], [-1.923, -12.197, -7.449], [1.911, -12.224, -7.446], [0.0, -2.221, -5.104], [1.923, -12.214, -5.104], [0.0, -8.883, -5.104], [-3.846, -2.221, -5.104], [-1.923, -12.214, -5.104], [-3.846, -8.883, -5.104], [-5.77, -5.552, -5.104], [-1.923, -5.552, -5.104], [-5.77, -1.11, -4.318], [-3.846, -11.104, -4.318], [1.923, -7.773, -4.318], [-1.923, -1.11, -4.318], [0.0, -11.104, -4.318], [-1.923, -7.773, -4.318], [-3.846, -4.442, -4.318], [0.0, -4.442, -4.318], [-5.77, -1.11, -1.963], [-3.846, -11.104, -1.963], [1.923, -7.773, -1.963], [-1.923, -1.11, -1.963], [0.0, -11.104, -1.963], [-1.923, -7.773, -1.963], [-3.846, -4.442, -1.963], [0.0, -4.442, -1.963], [-3.846, 0.0, -1.178], [-1.923, -9.993, -1.178], [-3.846, -6.662, -1.178], [0.0, 0.0, -1.178], [1.923, -9.993, -1.178], [0.0, -6.662, -1.178], [-1.923, -3.331, -1.178], [-5.77, -3.331, -1.178], [-3.846, 0.0, 1.178], [-1.923, -9.993, 1.178], [-3.846, -6.662, 1.178], [0.0, 0.0, 1.178], [1.923, -9.993, 1.178], [0.0, -6.662, 1.178], [-1.923, -3.331, 1.178], [-5.77, -3.331, 1.178], [1.923, -12.214, 1.963], [0.0, -8.883, 1.963], [-1.923, -5.552, 1.963], [-1.923, -12.214, 1.963], [-3.846, -8.883, 1.963], [-5.77, -5.552, 1.963], [0.0, -2.221, 1.963], [-3.846, -2.221, 1.963], [1.923, -12.214, 4.318], [0.0, -8.883, 4.318], [-1.923, -5.552, 4.318], [-1.923, -12.214, 4.318], [-3.846, -8.883, 4.318], [-5.77, -5.552, 4.318], [0.0, -2.221, 4.318], [-3.846, -2.221, 4.318], [-3.846, -11.104, 5.104], [1.923, -7.773, 5.104], [0.0, -4.442, 5.104], [0.0, -11.104, 5.104], [-1.923, -7.773, 5.104], [-3.846, -4.442, 5.104], [-5.77, -1.11, 5.104], [-1.923, -1.11, 5.104], [-5.767, -1.13, 7.448], [-0.017, -11.137, 7.459], [-3.887, -11.083, 7.462], [1.91, -7.789, 7.478], [-0.004, -4.455, 7.465], [-1.925, -7.768, 7.468], [-1.914, -1.1, 7.466], [-3.848, -4.442, 7.469], [-1.933, -10.005, 8.202], [-3.815, -13.3, 8.203], [-1.916, -3.326, 8.248], [-0.0, -6.674, 8.281], [-3.859, -6.67, 8.261], [1.861, -10.009, 8.291], [-5.778, -3.342, 8.253], [-3.862, -0.028, 8.267], [-1.921, -9.868, 10.527], [3.822, -13.208, 10.537], [-1.828, -3.272, 10.595], [0.013, -6.649, 10.645], [-3.677, -0.173, 10.618], [1.807, -9.966, 10.678], [-5.761, -3.303, 10.623], [-3.805, -6.5, 10.642], [-3.916, -8.857, 11.21], [-1.848, -5.463, 11.472], [0.073, -2.063, 11.404], [-5.798, -5.512, 11.457], [1.952, -12.216, 11.432], [-3.804, -2.345, 11.489], [-0.159, -8.798, 11.641], [-3.126, -11.328, 11.963], [-0.935, -12.127, 12.142], [-4.32, -7.366, 13.08], [0.696, -10.572, 13.148], [-2.974, -9.266, 13.662], [-2.099, -5.657, 13.809], [2.235, -13.043, 13.68], [-0.154, -1.727, 13.711], [-5.705, -4.932, 13.761], [-4.18, -2.543, 13.814], [-2.656, -13.012, 13.965], [-0.806, -8.429, 14.016], [-1.939, -3.344, 13.996], [0.082, -6.22, 14.238], [2.035, -8.97, 14.346], [-0.172, -12.922, 14.371], [-4.231, -11.078, 14.535], [-6.537, -3.157, 15.167], [-4.938, -6.545, 15.281], [-0.577, -10.608, 15.292], [-2.967, -1.446, 15.54], [-2.536, -9.297, 16.218], [-2.895, -6.47, 16.332], [2.459, -13.124, 16.214], [-1.045, -2.718, 16.273], [-2.22, -12.171, 16.236], [0.972, -7.791, 16.214], [-4.518, -4.211, 16.275], [-0.141, -5.284, 16.401], [-5.202, -1.493, 16.381], [1.576, -10.46, 16.384], [0.155, -12.615, 17.642], [-4.719, -8.566, 17.766], [-6.424, -3.323, 17.878], [-2.144, -4.568, 17.916], [-4.023, -11.152, 17.818], [-1.256, -7.439, 17.912], [-5.558, -6.012, 17.892], [-0.564, -10.062, 17.854], [-7.196, -0.685, 17.903], [-2.962, -1.929, 17.956], [-5.054, -1.302, 19.113], [-1.599, 0.054, 19.029], [-4.272, -3.98, 19.081], [-0.812, -2.628, 19.101], [-3.42, -6.634, 19.099], [-0.011, -5.329, 19.131], [-2.67, -9.305, 19.068], [0.828, -7.993, 19.065], [-1.929, -11.987, 19.025], [1.548, -10.634, 19.091], [-2.913, -1.96, 20.675], [-7.169, -0.631, 20.643], [-2.131, -4.635, 20.661], [-6.373, -3.306, 20.658], [-1.319, -7.326, 20.664], [-5.568, -5.983, 20.665], [-0.577, -9.984, 20.671], [-4.783, -8.639, 20.667], [0.17, -12.626, 20.662], [-4.027, -11.297, 20.645], [-0.789, -2.632, 22.014], [-5.026, -1.283, 22.008], [-0.006, -5.334, 22.012], [-4.242, -3.962, 22.002], [0.775, -7.997, 22.026], [-3.45, -6.637, 22.004], [1.545, -10.619, 22.001], [-2.688, -9.339, 22.016], [-1.561, 0.05, 22.002], [-1.93, -11.979, 22.012], [-2.906, -1.968, 23.364], [-7.125, -0.647, 23.342], [-2.128, -4.647, 23.357], [-6.35, -3.313, 23.338], [-1.375, -7.341, 23.366], [-5.574, -5.968, 23.363], [-0.583, -9.983, 23.39], [-4.785, -8.614, 23.364], [0.196, -12.622, 23.38], [-4.042, -11.311, 23.359], [-0.755, -2.65, 24.891], [-5.018, -1.298, 24.978], [-0.032, -5.358, 24.915], [-4.244, -3.958, 24.915], [0.754, -7.96, 24.934], [-3.467, -6.621, 24.958], [1.593, -10.571, 24.936], [-2.718, -9.338, 24.984], [-1.52, 0.012, 24.943], [-1.952, -11.991, 24.943]]}, "structure_relaxed_in_r2scan": {"lattice_angstrom": [[-7.693, 0.0, 0.0], [3.846, -13.324, 0.0], [2.017, -1.706, 44.003]], "species": ["V", "V", "V", "V", "V", "V", "V", "V", "V", "V", "Pt", "Pt", "Pt", "Pt", "Pt", "Pt", "Pt", "Pt", "Pt", "Pt", "Si", "Si", "Si", "Si", "Si", "Si", "Si", "Si", "Si", "Si", "Pt", "Pt", "Pt", "Pt", "Pt", "Pt", "Pt", "Pt", "Si", "Si", "Si", "Si", "Si", "Si", "Si", "Si", "Si", "Si", "Si", "Si", "Si", "Si", "Si", "Si", "Si", "Si", "Si", "Si", "Si", "Si", "Si", "Si", "Si", "Si", "Si", "Si", "Si", "Si", "Si", "Si", "Si", "Si", "Si", "Si", "Si", "Si", "Si", "Si", "Si", "Si", "Si", "Si", "Si", "Si", "Si", "Si", "Si", "Si", "Si", "Si", "Si", "Si", "Si", "Si", "Si", "Si", "Si", "Si", "Si", "Si", "Si", "Si", "Si", "Si", "Si", "Si", "Si", "Si", "Si", "Si", "Si", "Si", "Si", "Si", "Si", "Si", "Si", "Si", "Si", "Si", "Si", "Si", "Si", "Si", "Si", "Si", "Si", "Si", "Si", "Si", "Si", "Si", "Si", "Si", "Si", "Si", "Si", "Si", "Si", "Si", "Si", "Si", "Si", "Si", "Si", "Si", "Si", "Si", "Si", "Si", "Si", "Si", "Si", "Si", "Si", "Si", "Si", "Si", "Si", "Si", "Si", "Si", "Pt", "Si", "Si", "Pt", "Si", "Pt", "Pt", "Si", "Pt", "Si", "Pt", "Pt", "Pt", "Si", "Pt", "Si", "Si", "Si", "Pt", "Pt", "Si", "Si", "Si", "Si", "Pt", "Pt", "Pt", "Pt", "Pt", "Pt", "Pt", "Pt", "Pt", "Pt", "V", "V", "V", "V", "V", "V", "V", "V", "V", "V", "Pt", "Pt", "Pt", "Pt", "Pt", "Pt", "Pt", "Pt", "Pt", "Pt", "Pt", "Pt", "Pt", "Pt", "Pt", "Pt", "Pt", "Pt", "Pt", "Pt", "V", "V", "V", "V", "V", "V", "V", "V", "V", "V", "Pt", "Pt", "Pt", "Pt", "Pt", "Pt", "Pt", "Pt", "Pt", "Pt", "Pt", "Pt", "Pt", "Pt", "Pt", "Pt", "Pt", "Pt", "Pt", "Pt"], "cartesian_positions_angstrom": [[-4.89, -0.265, -17.935], [-1.817, -10.673, -17.914], [0.864, -6.817, -17.941], [-0.723, -1.779, -17.96], [-4.139, -2.872, -17.871], [-3.363, -5.65, -17.906], [-2.56, -8.252, -17.753], [1.622, -9.77, -17.839], [0.088, -4.271, -17.78], [2.419, -12.288, -17.744], [-6.301, -2.231, -16.418], [-4.866, -7.622, -16.337], [0.098, -11.651, -16.426], [-1.244, -6.24, -16.345], [-3.916, -10.17, -16.366], [-2.077, -3.612, -16.354], [-0.316, -8.876, -16.38], [-2.976, -1.027, -16.35], [-2.61, -12.578, -16.225], [-5.303, -4.816, -16.276], [-0.498, -0.821, -15.72], [2.166, -11.901, -15.269], [0.837, -6.54, -15.316], [-3.327, -6.088, -15.204], [-6.08, -3.443, -14.332], [-1.734, -11.998, -14.102], [-3.735, -8.924, -14.271], [-3.956, -1.599, -14.235], [-1.644, -3.048, -14.046], [-0.053, -9.144, -14.037], [-3.795, -4.083, -13.952], [-0.166, -4.817, -13.825], [-1.835, -7.625, -13.866], [-6.161, -1.011, -13.822], [1.894, -7.9, -13.708], [-3.883, -11.179, -13.7], [-1.8, -0.699, -13.713], [0.42, -11.367, -13.638], [-3.838, -4.377, -11.562], [0.003, -4.472, -11.466], [-1.932, -7.788, -11.504], [-5.822, -1.092, -11.457], [1.916, -7.812, -11.362], [-3.804, -11.104, -11.346], [-1.925, -1.074, -11.352], [0.066, -11.124, -11.308], [-3.84, -6.622, -10.717], [-5.769, -3.324, -10.677], [-1.917, -3.328, -10.638], [-0.02, -6.682, -10.641], [-1.884, -9.981, -10.611], [-3.886, -0.032, -10.575], [-0.0, 0.013, -10.561], [1.976, -10.005, -10.526], [-5.774, -3.337, -8.293], [-3.843, -6.642, -8.317], [-1.921, -3.332, -8.267], [-1.909, -9.978, -8.252], [-0.012, -6.658, -8.262], [-3.87, -0.012, -8.224], [1.943, -9.993, -8.191], [-0.0, -0.002, -8.21], [-5.768, -5.553, -7.486], [-3.854, -2.235, -7.467], [-1.93, -5.548, -7.471], [0.005, -2.23, -7.466], [-3.827, -8.857, -7.466], [0.008, -8.874, -7.457], [-1.928, -12.198, -7.453], [1.912, -12.224, -7.45], [0.0, -2.221, -5.104], [1.923, -12.214, -5.104], [0.0, -8.883, -5.104], [-3.846, -2.221, -5.104], [-1.923, -12.214, -5.104], [-3.846, -8.883, -5.104], [-5.77, -5.552, -5.104], [-1.923, -5.552, -5.104], [-5.77, -1.11, -4.318], [-3.846, -11.104, -4.318], [1.923, -7.773, -4.318], [-1.923, -1.11, -4.318], [0.0, -11.104, -4.318], [-1.923, -7.773, -4.318], [-3.846, -4.442, -4.318], [0.0, -4.442, -4.318], [-5.77, -1.11, -1.963], [-3.846, -11.104, -1.963], [1.923, -7.773, -1.963], [-1.923, -1.11, -1.963], [0.0, -11.104, -1.963], [-1.923, -7.773, -1.963], [-3.846, -4.442, -1.963], [0.0, -4.442, -1.963], [-3.846, 0.0, -1.178], [-1.923, -9.993, -1.178], [-3.846, -6.662, -1.178], [0.0, 0.0, -1.178], [1.923, -9.993, -1.178], [0.0, -6.662, -1.178], [-1.923, -3.331, -1.178], [-5.77, -3.331, -1.178], [-3.846, 0.0, 1.178], [-1.923, -9.993, 1.178], [-3.846, -6.662, 1.178], [0.0, 0.0, 1.178], [1.923, -9.993, 1.178], [0.0, -6.662, 1.178], [-1.923, -3.331, 1.178], [-5.77, -3.331, 1.178], [1.923, -12.214, 1.963], [0.0, -8.883, 1.963], [-1.923, -5.552, 1.963], [-1.923, -12.214, 1.963], [-3.846, -8.883, 1.963], [-5.77, -5.552, 1.963], [0.0, -2.221, 1.963], [-3.846, -2.221, 1.963], [1.923, -12.214, 4.318], [0.0, -8.883, 4.318], [-1.923, -5.552, 4.318], [-1.923, -12.214, 4.318], [-3.846, -8.883, 4.318], [-5.77, -5.552, 4.318], [0.0, -2.221, 4.318], [-3.846, -2.221, 4.318], [-3.846, -11.104, 5.104], [1.923, -7.773, 5.104], [0.0, -4.442, 5.104], [0.0, -11.104, 5.104], [-1.923, -7.773, 5.104], [-3.846, -4.442, 5.104], [-5.77, -1.11, 5.104], [-1.923, -1.11, 5.104], [-5.762, -1.133, 7.44], [-0.006, -11.142, 7.464], [-3.875, -11.084, 7.458], [1.909, -7.792, 7.492], [-0.005, -4.456, 7.472], [-1.923, -7.766, 7.48], [-1.907, -1.11, 7.459], [-3.854, -4.444, 7.472], [-1.923, -10.009, 8.205], [-3.81, -13.3, 8.192], [-1.923, -3.329, 8.249], [0.001, -6.671, 8.298], [-3.862, -6.668, 8.286], [1.874, -10.02, 8.315], [-5.783, -3.337, 8.259], [-3.853, -0.042, 8.258], [-1.915, -9.857, 10.523], [3.891, -13.215, 10.511], [-1.839, -3.269, 10.596], [0.033, -6.65, 10.67], [-3.697, -0.206, 10.6], [1.835, -9.924, 10.713], [-5.782, -3.296, 10.628], [-3.81, -6.463, 10.678], [-3.895, -8.827, 11.218], [-1.838, -5.451, 11.489], [0.038, -2.058, 11.406], [-5.815, -5.48, 11.502], [1.968, -12.235, 11.297], [-3.821, -2.359, 11.504], [-0.168, -8.806, 11.674], [-3.126, -11.299, 11.99], [-0.944, -12.119, 12.112], [-4.282, -7.402, 13.149], [0.788, -10.617, 13.112], [-2.953, -9.298, 13.676], [-2.093, -5.597, 13.83], [2.176, -12.966, 13.587], [-0.229, -1.645, 13.695], [-5.741, -4.931, 13.809], [-4.231, -2.472, 13.838], [-2.696, -12.975, 13.946], [-0.767, -8.482, 14.025], [-1.989, -3.303, 13.977], [0.054, -6.259, 14.224], [2.021, -8.987, 14.382], [-0.217, -12.886, 14.326], [-4.263, -11.086, 14.547], [-6.518, -3.015, 15.124], [-4.948, -6.551, 15.32], [-0.552, -10.632, 15.304], [-2.931, -1.372, 15.497], [-2.5, -9.276, 16.243], [-2.866, -6.452, 16.263], [2.492, -13.104, 16.203], [-1.072, -2.702, 16.255], [-2.227, -12.208, 16.23], [0.967, -7.803, 16.237], [-4.539, -4.241, 16.255], [-0.11, -5.26, 16.373], [-5.111, -1.516, 16.414], [1.576, -10.473, 16.429], [0.168, -12.579, 17.622], [-4.733, -8.626, 17.769], [-6.423, -3.284, 17.83], [-2.134, -4.578, 17.848], [-4.007, -11.165, 17.805], [-1.267, -7.382, 17.885], [-5.578, -5.994, 17.894], [-0.549, -10.039, 17.845], [-7.17, -0.697, 17.85], [-2.94, -1.947, 17.956], [-5.051, -1.308, 19.101], [-1.58, 0.052, 19.01], [-4.264, -3.979, 19.029], [-0.81, -2.626, 19.064], [-3.434, -6.631, 19.048], [-0.015, -5.32, 19.102], [-2.656, -9.298, 19.029], [0.824, -7.986, 19.04], [-1.917, -12.004, 18.997], [1.566, -10.629, 19.098], [-2.905, -1.962, 20.642], [-7.162, -0.63, 20.619], [-2.135, -4.639, 20.631], [-6.365, -3.294, 20.627], [-1.325, -7.326, 20.624], [-5.573, -5.978, 20.631], [-0.582, -9.988, 20.635], [-4.778, -8.637, 20.629], [0.183, -12.625, 20.632], [-4.001, -11.295, 20.617], [-0.79, -2.64, 21.988], [-5.025, -1.292, 21.978], [-0.006, -5.324, 21.979], [-4.239, -3.948, 21.984], [0.778, -8.007, 22.009], [-3.45, -6.616, 21.961], [1.556, -10.618, 21.965], [-2.68, -9.328, 21.971], [-1.554, 0.053, 21.976], [-1.922, -11.994, 21.988], [-2.903, -1.96, 23.346], [-7.12, -0.65, 23.32], [-2.124, -4.633, 23.33], [-6.361, -3.314, 23.313], [-1.377, -7.336, 23.323], [-5.567, -5.968, 23.334], [-0.586, -9.99, 23.337], [-4.766, -8.612, 23.325], [0.187, -12.626, 23.341], [-4.031, -11.32, 23.324], [-0.755, -2.648, 24.894], [-5.03, -1.309, 24.97], [-0.037, -5.372, 24.889], [-4.236, -3.957, 24.884], [0.76, -7.971, 24.886], [-3.453, -6.621, 24.938], [1.592, -10.568, 24.88], [-2.693, -9.334, 24.946], [-1.543, 0.028, 24.888], [-1.938, -11.985, 24.913]]}}], "notes_on_the_results": {"notes": ["at hole barriers under 0.25 eV the Fermi level is inside r²SCAN's own valence band, whose holes may hold the barrier up", "in all of its cells the two crystals have mixed, so the interface isn't abrupt: the barrier there is that of the mixed layer found, and not of the contact's own crystal and face, and the interface energy includes the heat of that reaction, as far as this thin cell and short search let it go", "the search could add or remove atoms at the chemical potentials given, as if from a reservoir, and the interface energy includes what that gained; had the two crystals been their only source, with pure elements left over, the same cells would give 0.21 J/m², or less if those elements reacted in turn"]}, "run_times": ["structure search with the learned potential PET-MAD, 8 runs (115 to 267 atoms): 679 to 1,863 s each on 16 vCPUs (AMD EPYC).", "r²SCAN relaxation in our DFT code (231 atoms): 773 s on 16 vCPUs (Intel Xeon).", "r²SCAN single point in our DFT code (231 atoms): 464 s on 60 vCPUs (AMD EPYC).", "r²SCAN relaxation in our DFT code, 2 runs (256 to 267 atoms): 386 to 616 s each on 60 vCPUs (AMD EPYC, Intel Xeon).", "r²SCAN single point in our DFT code, 2 runs (256 to 267 atoms): 207 to 555 s each on 60 vCPUs (AMD EPYC, Intel Xeon)."]}